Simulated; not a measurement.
{"formula": "Mn2Rh5SnB2", "space_group": "P4/mbm", "property": "orbital make-up of the electronic states", "method": {"name": "r²SCAN, with Löwdin's projections of the states", "program": "our DFT code", "known_error": "In our tests on 61 crystals, our DFT code and VASP agreed within 0.05 eV on a centre and 1 point on a share nine times in ten, but another choice of orbitals often changes a share by 10 to 60% of itself, and typically moves a centre by 0.1 eV, or by 0.3 for an early metal's d and 0.7 for a metal's p."}, "notes": ["Our DFT code projects the states on free atoms' orbitals, made orthogonal by Löwdin's method, and our own script averages over energy, so counts and shares are approximate.", "A shell's centre is the mean energy of the middle 80% of its filled states, over all its element's atoms, and its marks are the means around their 10% and 90% points. Its count includes its share of the bonds, so a formally empty shell has one too.", "Energies are from the Fermi level, and states are counted down to −12 eV, or −17 for Sn 5s, Sn 5p and B 2p. A shell may have gaps between its marks, so its centre is a mean and needn't be a level. Weight in a distant band can pull a mark far out, and the centre too.", "Densities of states are of both spins, and are converged to about 5%, except beside narrow peaks and in dips. Those at the Fermi level are averaged over about 0.1 eV, so beside a steep edge they take in its tail.", "The rest of the states lies in shells that aren't named, such as most elements' outer s, or in no orbital, as between the atoms. Most metals' empty p shells aren't projected on, so their neighbours' counts and shares take in part of that weight.", "These states are calculated without spin–orbit coupling, which would split Sn 5p.", "The remaining notes are on the crystal's structure and ground state.", "r²SCAN can give a metal moments that are too large, or that the real one lacks, and can choose the wrong order."], "values": {"filled_shells": {"Mn 3d": {"electrons_per_atom": 5.4, "centre_eV": -3.26, "lower_mark_eV": -4.7, "upper_mark_eV": -1.4}, "Rh 4d": {"electrons_per_atom": 8.4, "centre_eV": -3.16, "lower_mark_eV": -5.9, "upper_mark_eV": -1.2}, "Sn 5s": {"electrons_per_atom": 1.2, "centre_eV": -8.98, "lower_mark_eV": -11.1, "upper_mark_eV": -4.6}, "Sn 5p": {"electrons_per_atom": 2.7, "centre_eV": -4.47, "lower_mark_eV": -7.8, "upper_mark_eV": -1.5}, "B 2p": {"electrons_per_atom": 2.4, "centre_eV": -4.89, "lower_mark_eV": -6.7, "upper_mark_eV": -1.7}}, "states_at_the_fermi_level_per_eV_per_atom": 0.19, "mean_states_per_eV_per_atom_in_ranges_from_the_fermi_level": {"−1.5 to 0 eV": 0.62, "−0.3 to 0 eV": 0.21, "0 to 0.3 eV": 0.25, "0 to 1.5 eV": 0.43}, "shares_at_the_fermi_level_percent": {"Rh 4d": 68, "B 2p": 9, "Mn 3d": 7, "Sn 5p": 6, "the rest": 9}, "states_at_the_fermi_level_per_eV_per_atom_of_its_element": {"Mn 3d": 0.071, "Rh 4d": 0.26, "Sn 5s": 0.002, "Sn 5p": 0.11, "B 2p": 0.088}}, "structure": {"cell": {"a": 9.487, "c": 2.948}, "sites": [["Mn", "4g", 0.1761, 0.6761, 0], ["Rh", "2c", 0, 0.5, 0.5], ["Rh", "8j", 0.0722, 0.222, 0.5], ["Sn", "2a", 0, 0, 0], ["B", "4g", 0.3775, 0.8775, 0]], "relaxed_in": "r²SCAN", "starting_structure": "a calculated one from the Alexandria database"}, "ground_state": {"method": "r²SCAN", "program": "our DFT code", "energy_above_hull_meV_per_atom": 0, "magnetic_order": "antiferromagnetic"}, "notes_on_the_results": {"notes": ["Within 1.5 eV of the Fermi level the density of states, per eV and atom and averaged over about 0.1 eV, is highest (1.32) at the lower end of that range. Within 1.5 eV of the Fermi level it is lowest (0.19) at −0.05 eV."]}, "run_times": {"this_property": ["Our DFT code, r²SCAN single point with density of states (40 atoms, 96 k-points, 539-point k-mesh for the density of states, spin-polarised): 9.4 min on 16 vCPUs (Intel Xeon)."]}}